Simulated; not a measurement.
{"formula": "Ti4CrSb2", "space_group": "I4/mcm", "property": "magnetic ground state among collinear orders", "method": {"name": "r²SCAN", "program": "dft", "known_error": "On metals of V to Ni other than oxides and halides in our tests, it told rightly whether a magnet has a net moment or is an antiferromagnet in 82 of 96, made strong magnets' net moments 14% too large on average, and gave moments to 13 of 22 that have no magnetic order. Its competing phases and elements may have used any of our builds. Put on one zero, their energies agreed within 0.13 meV per atom in nine of ten, but about one magnetic run in fifty ended in another state."}, "notes": ["The moments are spins alone, and a site's is that within a sphere whose radius is about 0.4 of its atom's shortest bond.", "The values with spin–orbit coupling rest on a further run, with no atom moved and the spins started along c. All the others leave it out.", "The polarisation is averaged over about 0.1 eV.", "Moments that are too large can reverse the polarisation's sign, as they do in iron.", "r²SCAN puts the magnetic metals Cr, Fe and Co too low in energy beside many of their compounds, so one that has been made can seem unstable, most of all where that element is among its competing phases.", "In our tests r²SCAN made most magnetic metals' net moments too large, a few by over half. A weak moment can be several times too large, and even a large one may not be real."], "caution": "Some of these results are doubtful; see the notes after them.", "structure": {"cell": {"a": 10.334, "c": 5.017}, "sites": [["Ti", "16k", 0.0801, 0.1985, 0], ["Cr", "4a", 0, 0, 0.25], ["Sb", "8h", 0.1454, 0.6454, 0]], "relaxed_in": "r²SCAN", "starting_structure": "a guess, made by putting other elements into another crystal's structure, and relaxing or resizing it with learned potentials"}, "values": {"magnetic_order": "ferrimagnetic", "kind_of_order_is_decided_in_this_method": false, "net_moment_μB_per_formula_unit": 0.27, "magnetisation_T": 0.024, "site_moments_μB": {"Ti": 0.2, "Cr": -0.76, "Sb": -0.03}, "spin_polarisation_at_fermi_level_percent": 2, "with_spin_orbit": {"sizes_of_spin_moments_μB": {"Ti": 0.2, "Cr": 0.77}, "net_spin_moment_μB_per_formula_unit": 0.28}, "without_it_on_the_same_k_points": {"sizes_of_spin_moments_μB": {"Ti": 0.2, "Cr": 0.77}, "net_spin_moment_μB_per_formula_unit": 0.27}, "list_of_orders": [{"order": "parallel spins on Cr", "energy_meV_per_magnetic_atom": 0}, {"order": "spins opposed in half of the Cr–Cr pairs at 7.31 Å (0.6 μB on Cr)", "energy_meV_per_magnetic_atom": 2.3}, {"order": "spins opposed in all of the Cr–Cr pairs at 7.31 Å (0.5 μB on Cr)", "energy_meV_per_magnetic_atom": 3.1}, {"order": "no moments", "energy_meV_per_magnetic_atom": 5.1}]}, "ground_state": {"method": "r²SCAN", "program": "dft", "energy_above_hull_meV_per_atom": 91}, "notes_on_the_results": {"notes": ["By their coarse meshes of k-points, the list's energies can be several meV off.", "The magnetic order is undecided, since the lowest states are too close to rank with confidence. The values are for one of them. The largest moments, on Cr, are outweighed by an opposed spin that is spread over the other atoms and between them. DFT often gives a metal weak moments that the real one lacks, so this one's may not be real.", "This is the lowest state found from 14 collinear starts. The list's distances and energies, per Cr, are from rougher runs with fewer k-points, on the structure relaxed from parallel spins. With the two compared states relaxed and with the full k-points, the best other state whose large spins aren't parallel lies 1.9 meV per Cr higher."]}}